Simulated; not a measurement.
{"material": "amorphous SiO₂/largely crystalline HfO₂ with an oxide layer of 75% Y and 25% Gd", "family": "dipole layers between amorphous silica and largely crystalline hafnia", "design": {"dopant": "Y", "codopant": "Gd", "share": 25}, "added_cations_1e14_per_cm2": {"Gd": 1.81, "Y": 5.44}, "method": "Learned potentials made this structure. NEP89 quenched the two films, and PET-MAD relaxed them, and then, with every mass set to 25 u, melted the middle of the stack at 5000 K, held it at 3200 K for 4.5 ps, cooled it to 1400 K in 9 ps and then to 100 K, and relaxed it. r²SCAN in VASP at 420 eV (PAW, Γ point, dipole correction) then relaxed it for up to 12 steps, towards 0.12 eV/Å. Atoms tagged 0 stayed where the potentials put them, and those tagged 2 moved as one body. A threshold shift is the vacuum step of a blank, which is the same stack with a layer of HfO₂, less this stack's. The learned potential is poor for open 4f shells, so it melted Y in place of Gd, and only the DFT relaxation tells the two apart. There Gd is trivalent, with its 4f electrons held in the core, so their levels are left out of the gap. Our DFT code has no PAW file of Eu, Gd or Yb with 4f in the core, so VASP calculated these cells. The undoped ones are our DFT code's.", "check_against_measurements": "This method missed its check: for six elements, differences between mean shifts were 0.32 V off, where 0.25 was allowed and predicting no change gives 0.44. That supports a large change's direction, and not its size. The other quantities are unchecked. Measured with Gd alone, in other stacks: about −0.35 V from a cap of unknown dose, though +0.11 V without the gate's silicon overlayer (Caraveo-Frescas et al., Applied Physics Letters, 2012). Measured with Y alone, in other stacks: −0.14 V for 0.1 nm of its oxide, and −0.22 V for 0.7 nm (Zheng et al., IEEE Transactions on Electron Devices, 2022).", "limits": "There is no silicon channel, gate metal or fixed charge, and the layer was put at the interface by hand. The potentials have no explicit long-range electrostatics. PET-MAD's energies favour large dipoles more than r²SCAN's do, so it probably exaggerates differences between layers. The slab's free faces can set its gap. The melt's height is fixed by an assumed volume for each oxide, which the added thickness mostly repeats.", "note": "This is one small glass. Its step scatters from glass to glass by 0.6 to 1.2 V, depending on the layer, so only the mean of many is a prediction. A state's shares are of its weight inside VASP's PAW spheres, and another division would give other shares.", "zero_of_the_shifts": "The blank only adds HfO₂ to HfO₂, which should shift nothing, yet its vacuum step lies 0.26 ± 0.05 V from that of the stack with no layer, for an unknown cause. So the zero of these shifts is unsure by about that much, and those from the blank were mostly more negative than the measured ones.", "threshold_shift_of_all_cells_V": {"mean": -0.417, "standard_error": 0.066, "cells": 128, "mean_from_the_stack_with_no_layer": -0.152}, "r2SCAN": {"vacuum_step_hafnia_less_silica_eV": -0.695, "slab_gap_eV": 4.181, "highest_filled_state_shares": {"O": 0.95, "Si": 0.0, "Hf": 0.05, "Y": 0.0, "Gd": 0.0}, "lowest_empty_state_shares": {"O": 0.23, "Si": 0.02, "Hf": 0.38, "Y": 0.24, "Gd": 0.12}, "threshold_shift_V": -0.728, "largest_force_left_eV_per_angstrom": 1.301, "dopants": {"Gd": {"effective_coordination_number": 5.36, "oxygen_bond_angstrom": 2.302, "share_of_its_oxygens_on_Si": 0.09, "share_of_its_oxygens_on_Hf": 0.91}, "Y": {"effective_coordination_number": 5.54, "oxygen_bond_angstrom": 2.275, "share_of_its_oxygens_on_Si": 0.22, "share_of_its_oxygens_on_Hf": 0.78}}, "Si_O_Si_bridges": 44, "oxygens_on_one_Si": 8, "O_O_bonds": 0}, "structure_from_the_learned_potentials": {"cell_angstrom": [10.5, 10.5, 29.0], "elements": "O O Si O O O O O O Si Si O Si Si Si O O O Si O O O Si O O O Si Si O O Si O O O Si O Si O O Si O O O O O Si O Si O Si Si O O Si Si Si O O O O O Si O O O O Si Si O O O O Hf Hf O Hf O O Hf O Hf O O Hf Hf O Hf O Hf O O O O O O Hf O O O O O Hf O Hf O O Hf Hf O O Hf O O O O O O O O O Hf O O O O Hf O O Hf Hf Hf O O Hf O Hf Hf O O O O O Hf O O O Y O O O Y Y Y O O Gd O O Y Y O O O Gd", "tags": "10000100011111010100010000011110100100011101110110011100100100010010101011121212111122212122221111112211112121212221212212112212111122222222112211111111111111111111", "positions_angstrom": [[5.179, 4.354, 10.054], [2.27, 1.735, 8.291], [4.449, 5.534, 6.094], [8.019, 7.15, 5.101], [8.524, 3.012, 6.325], [8.643, 4.395, 11.008], [5.318, 6.712, 5.353], [0.569, 9.319, 8.541], [6.514, 10.289, 7.591], [2.721, 0.724, 9.5], [7.854, 4.163, 12.414], [5.631, 8.557, 9.402], [0.631, 2.338, 12.554], [2.229, 10.236, 13.308], [6.81, 8.898, 8.409], [10.335, 2.789, 13.898], [5.598, 1.404, 5.728], [8.336, 9.066, 9.078], [6.651, 0.181, 5.993], [6.735, 7.722, 7.299], [9.37, 0.597, 7.745], [5.509, 0.378, 15.691], [8.494, 4.187, 7.438], [1.124, 5.967, 8.217], [9.398, 8.479, 6.792], [2.342, 7.92, 7.07], [1.857, 1.486, 6.703], [9.245, 3.142, 10.092], [4.047, 1.16, 10.339], [3.642, 0.47, 12.909], [7.709, 1.214, 11.643], [7.057, 4.287, 8.138], [3.862, 4.95, 12.35], [2.818, 5.676, 6.0], [5.484, 4.293, 8.483], [6.751, 6.484, 16.041], [4.62, 2.615, 6.226], [8.17, 0.663, 5.556], [8.886, 5.684, 7.022], [4.46, 7.947, 10.341], [6.378, 4.78, 12.354], [7.8, 2.529, 12.778], [1.88, 10.378, 6.472], [3.077, 7.273, 9.783], [10.443, 2.581, 11.077], [1.559, 6.517, 9.795], [4.791, 5.529, 7.689], [2.24, 4.857, 12.347], [4.271, 9.182, 11.365], [1.972, 9.331, 7.705], [1.638, 6.504, 6.75], [8.044, 2.011, 10.218], [9.993, 3.476, 16.388], [5.134, 5.212, 11.423], [9.27, 1.555, 6.421], [6.573, 7.714, 5.679], [0.445, 7.477, 10.398], [0.367, 1.914, 6.144], [4.869, 4.063, 5.494], [8.796, 0.096, 11.91], [4.868, 2.918, 7.828], [9.285, 6.987, 6.14], [3.149, 9.836, 8.697], [5.26, 6.778, 11.13], [9.59, 3.572, 8.466], [6.321, 9.27, 5.206], [4.588, 0.265, 11.589], [9.541, 9.507, 8.048], [1.538, 0.365, 10.49], [3.066, 2.214, 5.906], [1.734, 5.253, 10.842], [0.346, 6.641, 5.748], [4.762, 4.527, 19.754], [8.526, 4.61, 19.732], [7.838, 8.74, 17.576], [3.134, 0.811, 22.362], [8.075, 3.057, 18.683], [8.383, 9.902, 21.883], [4.944, 9.784, 19.736], [6.632, 7.497, 23.896], [8.641, 2.837, 15.136], [1.573, 3.201, 18.013], [10.248, 5.902, 20.175], [5.136, 2.234, 16.387], [10.133, 6.058, 22.373], [3.129, 4.684, 23.847], [8.387, 3.394, 23.469], [3.992, 3.816, 15.509], [4.885, 8.645, 23.467], [4.871, 8.43, 17.842], [1.385, 7.174, 22.081], [4.882, 1.929, 22.076], [4.884, 7.176, 22.078], [3.131, 9.935, 23.83], [4.802, 3.156, 18.213], [6.668, 7.196, 18.281], [1.563, 0.5, 18.189], [6.5, 8.33, 19.895], [8.363, 6.046, 18.25], [2.331, 9.786, 14.855], [10.132, 7.496, 23.896], [3.134, 6.058, 22.373], [3.148, 0.589, 20.292], [1.399, 4.554, 19.73], [4.606, 0.588, 18.196], [8.056, 8.297, 14.265], [6.633, 6.061, 22.37], [3.065, 1.909, 18.687], [10.137, 2.244, 23.89], [3.09, 3.352, 20.135], [8.384, 8.648, 23.468], [3.613, 6.702, 15.778], [8.388, 4.653, 21.89], [1.388, 1.928, 22.071], [1.379, 9.9, 21.883], [1.612, 5.818, 18.124], [6.636, 9.94, 23.839], [10.19, 6.91, 15.708], [4.889, 9.901, 21.884], [10.138, 4.686, 23.847], [1.305, 9.832, 19.776], [3.134, 2.241, 23.896], [1.922, 8.242, 17.119], [3.088, 1.71, 16.419], [4.879, 4.65, 21.89], [4.883, 3.394, 23.471], [6.576, 5.499, 20.122], [6.634, 4.687, 23.841], [5.014, 5.416, 16.005], [3.193, 7.158, 18.246], [8.42, 6.576, 14.924], [3.29, 5.905, 20.106], [8.382, 7.177, 22.079], [10.135, 0.809, 22.363], [6.633, 2.247, 23.892], [1.384, 8.644, 23.467], [6.633, 0.811, 22.364], [3.136, 7.494, 23.899], [10.133, 9.938, 23.838], [8.385, 1.928, 22.076], [6.675, 3.389, 15.697], [10.272, 3.435, 19.909], [1.386, 3.393, 23.469], [1.384, 4.649, 21.888], [10.111, 0.616, 20.158], [8.608, 1.064, 15.959], [10.321, 7.053, 17.973], [8.472, 4.859, 13.767], [3.005, 8.604, 19.644], [1.972, 3.253, 12.599], [8.306, 9.726, 19.724], [0.134, 9.452, 11.205], [1.706, 7.518, 14.81], [1.676, 5.64, 13.643], [4.932, 5.797, 18.004], [7.4, 9.813, 15.698], [6.538, 0.47, 20.229], [10.283, 8.656, 19.337], [3.45, 9.968, 16.647], [1.705, 3.353, 15.736], [1.623, 8.821, 12.748], [1.025, 0.803, 12.974], [6.156, 0.678, 11.786], [9.997, 2.111, 18.279]]}, "structure_after_r2SCAN": {"cell_angstrom": [10.5, 10.5, 29.0], "elements": "O O Si O O O O O O Si Si O Si Si Si O O O Si O O O Si O O O Si Si O O Si O O O Si O Si O O Si O O O O O Si O Si O Si Si O O Si Si Si O O O O O Si O O O O Si Si O O O O Hf Hf O Hf O O Hf O Hf O O Hf Hf O Hf O Hf O O O O O O Hf O O O O O Hf O Hf O O Hf Hf O O Hf O O O O O O O O O Hf O O O O Hf O O Hf Hf Hf O O Hf O Hf Hf O O O O O Hf O O O Y O O O Y Y Y O O Gd O O Y Y O O O Gd", "tags": "10000100011111010100010000011110100100011101110110011100100100010010101011121212111122212122221111112211112121212221212212112212111122222222112211111111111111111111", "positions_angstrom": [[5.415, 4.46, 10.058], [2.27, 1.735, 8.291], [4.449, 5.534, 6.094], [8.019, 7.15, 5.101], [8.524, 3.012, 6.325], [8.645, 4.408, 10.891], [5.318, 6.712, 5.353], [0.569, 9.319, 8.541], [6.514, 10.289, 7.591], [2.688, 0.728, 9.494], [7.966, 4.285, 12.36], [5.669, 8.468, 9.42], [0.546, 2.333, 12.363], [2.272, 10.403, 13.118], [6.81, 8.898, 8.409], [9.925, 2.831, 13.362], [5.598, 1.404, 5.728], [8.332, 9.069, 9.075], [6.651, 0.181, 5.993], [6.735, 7.722, 7.299], [9.37, 0.597, 7.745], [6.437, 0.64, 14.772], [8.494, 4.187, 7.438], [1.124, 5.967, 8.217], [9.398, 8.479, 6.792], [2.342, 7.92, 7.07], [1.857, 1.486, 6.703], [9.261, 3.142, 10.027], [4.042, 1.254, 10.21], [3.678, 0.678, 12.75], [7.627, 1.392, 11.592], [7.057, 4.287, 8.138], [4.01, 4.567, 12.148], [2.818, 5.676, 6.0], [5.484, 4.293, 8.483], [7.54, 6.982, 15.072], [4.62, 2.615, 6.226], [8.17, 0.663, 5.556], [8.886, 5.684, 7.022], [4.405, 7.992, 10.32], [6.541, 5.154, 12.464], [7.415, 2.751, 12.54], [1.88, 10.378, 6.472], [3.029, 7.343, 9.741], [10.552, 2.569, 10.812], [1.558, 6.524, 9.778], [4.791, 5.529, 7.689], [2.388, 4.728, 12.184], [4.27, 9.282, 11.279], [1.972, 9.331, 7.705], [1.638, 6.504, 6.75], [8.106, 1.973, 10.127], [11.098, 3.829, 15.85], [5.246, 5.253, 11.445], [9.27, 1.555, 6.421], [6.573, 7.714, 5.679], [0.391, 7.405, 10.421], [0.367, 1.914, 6.144], [4.869, 4.063, 5.494], [8.739, 0.394, 12.198], [4.868, 2.918, 7.828], [9.285, 6.987, 6.14], [3.149, 9.836, 8.697], [5.027, 6.828, 11.273], [9.59, 3.572, 8.466], [6.321, 9.27, 5.206], [4.599, 0.37, 11.441], [9.541, 9.507, 8.048], [1.556, 0.348, 10.534], [3.066, 2.214, 5.906], [1.834, 5.225, 10.747], [0.346, 6.641, 5.748], [5.732, 4.646, 18.9], [9.47, 4.787, 18.824], [8.742, 8.985, 16.522], [4.106, 0.845, 21.49], [9.08, 3.339, 17.601], [9.356, 9.936, 21.011], [5.914, 9.854, 18.877], [7.605, 7.531, 23.024], [9.312, 3.265, 15.233], [2.491, 3.129, 17.419], [11.222, 5.963, 19.268], [5.943, 2.448, 15.605], [11.106, 6.092, 21.501], [4.102, 4.718, 22.975], [9.359, 3.428, 22.597], [4.871, 4.052, 14.817], [5.857, 8.679, 22.595], [5.735, 8.577, 16.973], [2.357, 7.208, 21.209], [5.855, 1.963, 21.204], [5.856, 7.21, 21.206], [4.104, 9.969, 22.958], [5.771, 3.193, 17.491], [7.601, 7.521, 17.194], [2.628, 0.504, 17.398], [7.481, 8.438, 18.937], [9.224, 6.263, 17.385], [2.53, 9.924, 14.625], [11.104, 7.53, 23.024], [4.106, 6.092, 21.501], [4.141, 0.612, 19.466], [2.359, 4.56, 18.931], [5.562, 0.654, 17.353], [9.349, 8.537, 13.18], [7.605, 6.095, 21.498], [4.085, 1.962, 17.964], [11.11, 2.278, 23.018], [4.077, 3.449, 19.355], [9.356, 8.682, 22.596], [4.454, 6.867, 15.042], [9.361, 4.687, 21.018], [2.36, 1.962, 21.199], [2.352, 9.934, 21.011], [2.682, 5.708, 17.163], [7.608, 9.974, 22.967], [10.963, 7.155, 15.11], [5.861, 9.935, 21.012], [11.111, 4.72, 22.975], [2.318, 9.791, 18.919], [4.106, 2.275, 23.024], [2.758, 8.256, 16.568], [4.008, 1.903, 15.72], [5.852, 4.684, 21.018], [5.855, 3.428, 22.599], [7.559, 5.43, 19.344], [7.606, 4.721, 22.969], [5.998, 5.629, 15.04], [4.21, 7.226, 17.445], [9.283, 6.928, 14.189], [4.221, 5.982, 19.235], [9.355, 7.211, 21.207], [11.108, 0.843, 21.491], [7.606, 2.281, 23.02], [2.356, 8.678, 22.595], [7.606, 0.845, 21.492], [4.108, 7.528, 23.027], [11.105, 9.972, 22.966], [9.357, 1.962, 21.204], [7.378, 3.89, 15.28], [11.133, 3.549, 19.097], [2.359, 3.427, 22.597], [2.356, 4.683, 21.016], [11.119, 0.668, 19.32], [9.518, 1.384, 15.777], [11.314, 7.072, 17.255], [8.857, 5.083, 13.459], [4.03, 8.644, 18.884], [1.906, 3.207, 12.54], [9.267, 9.83, 18.824], [0.04, 9.352, 11.277], [2.44, 7.626, 14.353], [2.11, 5.601, 13.523], [5.947, 5.922, 17.106], [8.469, 10.337, 14.572], [7.503, 0.559, 19.37], [11.2, 8.723, 18.545], [4.343, 10.158, 15.802], [2.684, 3.976, 15.363], [1.839, 8.956, 12.49], [0.952, 0.852, 12.946], [6.168, 0.67, 11.554], [11.008, 2.039, 17.568]]}, "run_times": ["melt and quench of 2 cells with the learned potential PET-MAD, 64 runs (164 atoms): 2,762 to 4,802 s each on 4 vCPUs (AMD EPYC, Intel Xeon).", "r²SCAN relaxation in VASP, 128 runs (164 atoms): 996 to 7,577 s each on 16 vCPUs (AMD EPYC, Intel Xeon).", "HSE06 single point in VASP, 4 runs (164 atoms): 1,537 to 2,194 s each on 16 vCPUs (AMD EPYC, Intel Xeon)."]}